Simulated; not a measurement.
{"material": "amorphous SiO₂/largely crystalline HfO₂ with an oxide layer of La, at 10.9×10¹⁴ cations/cm²", "family": "thinner and thicker dipole layers between amorphous silica and largely crystalline hafnia", "design": {"dopant": "La", "codopant": null, "share": 50, "cations": 12}, "added_cations_1e14_per_cm2": {"La": 10.88}, "method": "Learned potentials made this structure. NEP89 quenched the two films, and PET-MAD relaxed them, and then, with every mass set to 25 u, melted the middle of the stack at 5000 K, held it at 3200 K for 4.5 ps, cooled it to 1400 K in 9 ps and then to 100 K, and relaxed it. r²SCAN at 500 eV (PAW, Γ point, dipole correction) then relaxed it for up to 12 steps, towards 0.12 eV/Å. Atoms tagged 0 stayed where the potentials put them, and those tagged 2 moved as one body. The undoped stacks' and crystalline oxides' values were calculated beforehand in the DFT code, with the same PAW files. A threshold shift is the vacuum step of a blank, which is the same stack with a layer of HfO₂, less this stack's. The blank's layer has as many cations as this one. What HSE06 adds to the blank is taken from a blank with eight. No cell was tested for whether bonds still join the silica to the hafnia.", "check_against_measurements": "At this dose the method failed its check. With La, Al and Y, mean shifts from the blank were 0.37 V off, where predicting no shift gives 0.29, though the three came out in the measured order. From the stack with no layer, which wasn't the check's zero, they were 0.20 V off. The measured values were interpolated or scaled from other doses, and the other elements and quantities are unchecked at this one. Measured with La alone, in other stacks: −55 mV for each 10¹⁴/cm² (Suarez-Segovia et al., IEEE Electron Device Letters), and −0.35 V from a cap of unknown dose (Sato et al., VLSI Symposium 2008).", "limits": "There is no silicon channel, gate metal or fixed charge, and the layer was put at the interface by hand. The potentials have no explicit long-range electrostatics. PET-MAD's energies favour large dipoles more than r²SCAN's do, so it probably exaggerates differences between layers. The slab's free faces can set its gap. The melt's height is fixed by an assumed volume for each oxide, which the added thickness mostly repeats.", "note": "This is one small glass. Its step scatters from glass to glass by 0.6 to 1.2 V, depending on the layer, so only the mean of many is a prediction. A state's shares are as the DFT code divides it among the atoms, and another division would give other shares.", "zero_of_the_shifts": "The blank only adds HfO₂ to HfO₂, which should shift nothing, yet its vacuum step lies 0.41 ± 0.05 V from that of the stack with no layer, for an unknown cause. So the zero of these shifts is unsure by about that much, and those from the blank were mostly more negative than the measured ones.", "threshold_shift_of_all_cells_V": {"mean": -0.911, "standard_error": 0.063, "cells": 128, "mean_from_the_stack_with_no_layer": -0.501}, "r2SCAN": {"vacuum_step_hafnia_less_silica_eV": -0.213, "slab_gap_eV": 3.117, "highest_filled_state_shares": {"O": 0.93, "Si": 0.01, "Hf": 0.02, "La": 0.05}, "lowest_empty_state_shares": {"O": 0.12, "Si": 0.01, "Hf": 0.0, "La": 0.87}, "threshold_shift_V": -1.579, "largest_force_left_eV_per_angstrom": 1.658, "dopants": {"La": {"effective_coordination_number": 5.1, "oxygen_bond_angstrom": 2.41, "share_of_its_oxygens_on_Si": 0.59, "share_of_its_oxygens_on_Hf": 0.41}}, "Si_O_Si_bridges": 38, "oxygens_on_one_Si": 21, "O_O_bonds": 0}, "structure_from_the_learned_potentials": {"cell_angstrom": [10.5, 10.5, 31.0], "elements": "O O O O O O Si Si Si O O O Si O Si Si Si Si O O O O O Si O O O Si O O Si O O O Si O O O Si O O Si O O O O O Si Si O Si O O O O O Si O O Si O Si O Si Si Si O O Si O O O O Hf Hf O Hf Hf O O Hf O O O Hf O O O O O O O Hf O Hf O O O O O Hf Hf O O O Hf Hf Hf O Hf O Hf O O O Hf O Hf O O O O O Hf O O O O O Hf O O Hf O Hf O O O Hf O O Hf Hf O O O O O O O La O O O O O O O O La La La La O La La O O La La O La La La", "tags": "110011000000110100011000011101011011011011000001000010111000010101010111122221121222212121222121212221222112111121121212212111122212111111112212111111111111111111111111111111", "positions_angstrom": [[8.149, 1.999, 11.078], [5.165, 8.328, 14.839], [2.245, 6.961, 5.923], [9.739, 0.756, 5.137], [0.137, 0.591, 11.798], [4.639, 0.021, 10.27], [4.377, 3.445, 6.705], [8.325, 4.834, 6.485], [2.793, 5.748, 6.852], [3.972, 4.904, 6.073], [1.731, 2.239, 8.775], [9.006, 8.667, 5.465], [3.909, 9.362, 11.108], [4.587, 9.255, 12.553], [6.05, 4.673, 8.713], [0.963, 8.167, 14.095], [5.438, 9.182, 6.541], [8.047, 7.608, 6.262], [8.058, 1.578, 6.908], [5.165, 4.57, 12.621], [4.023, 7.894, 10.381], [2.16, 9.079, 7.674], [0.265, 2.458, 6.713], [9.608, 6.411, 8.496], [4.755, 3.789, 8.265], [7.031, 3.933, 9.723], [2.4, 9.858, 11.352], [0.81, 9.683, 11.417], [3.973, 8.956, 5.866], [3.637, 0.072, 14.749], [6.451, 1.424, 6.785], [0.522, 9.096, 15.334], [7.366, 8.595, 13.066], [10.213, 9.863, 7.344], [6.768, 8.814, 14.64], [3.585, 5.218, 10.533], [1.187, 9.284, 5.266], [5.672, 6.153, 9.35], [6.621, 4.197, 13.293], [9.506, 5.06, 7.598], [9.227, 6.484, 10.08], [3.957, 9.139, 14.085], [5.422, 9.258, 8.184], [1.712, 4.614, 7.324], [3.032, 2.526, 6.591], [6.487, 8.022, 6.135], [5.645, 2.652, 6.073], [4.045, 6.447, 9.627], [9.346, 2.083, 6.047], [3.34, 6.514, 8.164], [2.411, 8.58, 6.138], [6.914, 4.845, 7.332], [7.157, 9.789, 10.053], [8.411, 7.38, 7.871], [0.387, 9.48, 9.815], [2.588, 8.274, 13.948], [3.589, 4.528, 12.09], [0.404, 7.352, 8.267], [8.251, 6.157, 5.548], [1.647, 2.975, 7.346], [6.047, 0.08, 5.982], [2.468, 3.501, 16.116], [5.942, 1.275, 8.318], [8.164, 3.593, 10.844], [10.173, 9.781, 5.723], [5.889, 10.405, 9.243], [8.738, 3.546, 5.564], [2.944, 3.053, 12.013], [0.667, 8.96, 8.288], [7.757, 4.567, 12.093], [6.676, 10.442, 14.791], [6.796, 2.62, 13.704], [10.434, 5.684, 18.964], [2.003, 4.425, 24.331], [9.0, 4.419, 24.337], [0.251, 0.284, 24.039], [0.256, 7.008, 25.432], [7.327, 3.299, 21.646], [2.43, 4.897, 19.599], [7.254, 5.534, 24.052], [8.917, 8.128, 20.211], [7.254, 0.285, 24.046], [5.506, 5.865, 25.863], [0.236, 3.005, 23.848], [3.752, 1.756, 25.432], [2.358, 7.365, 17.619], [2.001, 0.616, 25.849], [9.761, 2.467, 17.802], [5.5, 3.053, 25.816], [1.967, 7.099, 21.158], [2.011, 8.308, 25.795], [3.77, 8.258, 23.844], [0.247, 1.757, 25.431], [8.825, 9.464, 21.924], [3.761, 7.01, 25.432], [4.633, 5.295, 16.304], [9.007, 8.306, 25.809], [4.172, 8.931, 20.025], [2.007, 5.869, 25.855], [1.995, 3.055, 25.798], [5.506, 9.67, 24.327], [0.731, 5.578, 20.845], [9.003, 0.61, 25.857], [3.756, 0.285, 24.037], [5.511, 8.307, 25.807], [3.515, 1.15, 22.049], [5.805, 7.487, 19.798], [5.506, 4.42, 24.34], [3.407, 3.104, 14.848], [3.397, 8.191, 21.684], [2.46, 9.902, 22.197], [5.628, 2.708, 18.871], [5.498, 0.61, 25.855], [0.348, 6.701, 14.311], [2.03, 4.44, 22.163], [7.25, 1.756, 25.439], [3.904, 2.52, 20.569], [9.002, 9.67, 24.33], [5.285, 10.274, 22.246], [9.009, 5.863, 25.861], [3.76, 3.006, 23.851], [7.602, 6.782, 19.376], [3.758, 5.532, 24.047], [3.464, 5.633, 17.788], [2.561, 5.514, 12.822], [5.569, 4.131, 22.186], [9.092, 4.143, 22.245], [8.994, 3.054, 25.815], [7.248, 3.003, 23.854], [2.005, 9.674, 24.324], [8.932, 5.087, 16.916], [0.253, 5.531, 24.046], [3.874, 4.662, 21.042], [9.807, 8.726, 18.535], [7.183, 0.045, 21.538], [6.454, 1.708, 20.554], [6.657, 3.046, 17.223], [7.502, 3.885, 19.758], [10.397, 2.468, 21.931], [4.988, 7.277, 18.061], [0.25, 8.256, 23.846], [7.259, 7.01, 25.438], [9.152, 4.138, 18.673], [7.26, 8.255, 23.849], [8.63, 1.6, 21.816], [4.936, 4.678, 19.244], [7.185, 5.027, 14.529], [4.88, 1.046, 17.953], [3.38, 3.241, 17.482], [9.368, 1.106, 14.872], [5.324, 1.835, 15.671], [1.674, 0.248, 18.113], [4.736, 6.604, 21.289], [7.632, 8.045, 15.732], [0.043, 3.476, 20.226], [9.758, 6.774, 21.301], [1.844, 4.963, 16.492], [6.982, 9.165, 20.115], [0.102, 3.472, 13.458], [10.166, 0.125, 16.965], [8.129, 0.657, 13.066], [0.201, 6.892, 16.968], [6.667, 6.038, 16.602], [9.713, 3.838, 10.392], [0.415, 5.328, 12.348], [1.839, 2.351, 19.005], [0.398, 8.551, 12.498], [1.646, 1.622, 21.49], [7.372, 7.672, 10.939], [10.254, 1.726, 9.716], [1.227, 2.442, 15.938], [9.28, 3.341, 15.361], [3.519, 9.412, 17.821], [1.837, 1.845, 13.612]]}, "structure_after_r2SCAN": {"cell_angstrom": [10.5, 10.5, 31.0], "elements": "O O O O O O Si Si Si O O O Si O Si Si Si Si O O O O O Si O O O Si O O Si O O O Si O O O Si O O Si O O O O O Si Si O Si O O O O O Si O O Si O Si O Si Si Si O O Si O O O O Hf Hf O Hf Hf O O Hf O O O Hf O O O O O O O Hf O Hf O O O O O Hf Hf O O O Hf Hf Hf O Hf O Hf O O O Hf O Hf O O O O O Hf O O O O O Hf O O Hf O Hf O O O Hf O O Hf Hf O O O O O O O La O O O O O O O O La La La La O La La O O La La O La La La", "tags": "110011000000110100011000011101011011011011000001000010111000010101010111122221121222212121222121212221222112111121121212212111122212111111112212111111111111111111111111111111", "positions_angstrom": [[8.39, 1.953, 10.962], [5.209, 7.959, 14.548], [2.245, 6.961, 5.923], [9.739, 0.756, 5.137], [0.015, 0.231, 12.051], [4.548, 0.02, 10.231], [4.377, 3.445, 6.705], [8.325, 4.834, 6.485], [2.793, 5.748, 6.852], [3.972, 4.904, 6.073], [1.731, 2.239, 8.775], [9.006, 8.667, 5.465], [3.84, 9.364, 11.089], [4.498, 9.264, 12.542], [6.05, 4.673, 8.713], [0.916, 8.04, 14.036], [5.438, 9.182, 6.541], [8.047, 7.608, 6.262], [8.058, 1.578, 6.908], [4.989, 4.135, 11.998], [3.941, 7.869, 10.392], [2.16, 9.079, 7.674], [0.265, 2.458, 6.713], [9.608, 6.411, 8.496], [4.755, 3.789, 8.265], [7.058, 3.918, 9.68], [2.332, 9.869, 11.344], [0.764, 9.472, 11.406], [3.973, 8.956, 5.866], [3.703, -0.298, 14.913], [6.451, 1.424, 6.785], [0.365, 9.252, 14.928], [7.381, 8.402, 12.893], [10.213, 9.863, 7.344], [6.814, 8.484, 14.467], [3.257, 5.197, 10.38], [1.187, 9.284, 5.266], [5.582, 6.087, 9.442], [6.268, 3.753, 12.948], [9.506, 5.06, 7.598], [9.242, 6.528, 10.072], [3.95, 8.876, 14.048], [5.422, 9.258, 8.184], [1.712, 4.614, 7.324], [3.032, 2.526, 6.591], [6.487, 8.022, 6.135], [5.645, 2.652, 6.073], [3.949, 6.42, 9.64], [9.346, 2.083, 6.047], [3.34, 6.514, 8.164], [2.411, 8.58, 6.138], [6.914, 4.845, 7.332], [7.075, 9.844, 10.101], [8.411, 7.38, 7.871], [0.372, 9.398, 9.818], [2.558, 8.041, 13.982], [3.375, 4.291, 11.801], [0.404, 7.352, 8.267], [8.251, 6.157, 5.548], [1.647, 2.975, 7.346], [6.047, 0.08, 5.982], [2.585, 3.613, 15.955], [5.942, 1.275, 8.318], [8.198, 3.529, 10.774], [10.173, 9.781, 5.723], [5.839, 10.427, 9.244], [8.738, 3.546, 5.564], [2.638, 2.865, 11.673], [0.667, 8.96, 8.288], [7.658, 4.267, 12.124], [6.87, 10.073, 14.852], [6.396, 2.159, 13.247], [9.561, 5.654, 18.648], [1.132, 4.36, 23.93], [8.129, 4.354, 23.936], [-0.62, 0.219, 23.638], [-0.615, 6.944, 25.032], [6.45, 3.202, 21.316], [1.615, 4.941, 19.236], [6.383, 5.469, 23.651], [8.076, 8.098, 19.872], [6.383, 0.22, 23.645], [4.634, 5.8, 25.462], [-0.636, 2.941, 23.447], [2.881, 1.691, 25.031], [1.492, 7.487, 17.304], [1.13, 0.551, 25.448], [9.218, 2.482, 17.426], [4.629, 2.988, 25.416], [1.433, 6.844, 20.93], [1.14, 8.244, 25.394], [2.899, 8.193, 23.443], [-0.624, 1.692, 25.03], [7.971, 9.418, 21.564], [2.89, 6.946, 25.031], [3.427, 5.1, 15.914], [8.136, 8.241, 25.408], [3.424, 8.73, 19.506], [1.136, 5.804, 25.454], [1.124, 2.99, 25.397], [4.635, 9.606, 23.927], [-0.086, 5.553, 20.521], [8.132, 0.546, 25.456], [2.885, 0.22, 23.636], [4.64, 8.242, 25.406], [2.67, 1.223, 21.651], [5.01, 7.227, 19.326], [4.635, 4.355, 23.939], [3.464, 2.771, 14.763], [2.708, 8.245, 21.281], [1.646, 9.894, 21.756], [4.786, 2.756, 18.577], [4.627, 0.546, 25.454], [0.209, 6.617, 14.324], [1.146, 4.35, 21.798], [6.379, 1.692, 25.038], [3.078, 2.671, 20.205], [8.131, 9.605, 23.929], [4.382, 10.047, 21.839], [8.138, 5.798, 25.46], [2.889, 2.941, 23.45], [6.875, 6.676, 18.933], [2.887, 5.468, 23.646], [2.566, 5.878, 17.61], [2.552, 5.253, 12.782], [4.7, 4.126, 21.811], [8.229, 4.078, 21.856], [8.123, 2.989, 25.414], [6.377, 2.939, 23.453], [1.133, 9.61, 23.923], [8.268, 4.965, 16.521], [-0.618, 5.466, 23.645], [3.034, 4.895, 20.806], [9.002, 8.792, 18.241], [6.282, -0.082, 21.157], [5.452, 1.64, 20.381], [5.869, 3.366, 16.969], [6.658, 3.733, 19.421], [9.54, 2.417, 21.526], [4.264, 7.23, 17.467], [-0.621, 8.191, 23.446], [6.388, 6.946, 25.038], [8.314, 4.077, 18.315], [6.389, 8.19, 23.448], [7.796, 1.515, 21.349], [4.176, 5.133, 19.03], [6.289, 4.592, 14.303], [4.628, 0.998, 17.7], [3.069, 3.108, 17.469], [9.198, 1.33, 14.667], [5.385, 1.565, 15.509], [1.038, 0.325, 17.821], [4.109, 6.699, 21.104], [7.551, 7.48, 15.491], [-0.808, 3.484, 19.858], [9.05, 6.844, 20.978], [1.207, 4.649, 16.467], [6.139, 8.998, 19.767], [0.214, 3.301, 13.107], [9.627, 0.116, 16.66], [8.073, 0.524, 12.881], [-0.792, 6.972, 16.749], [5.817, 5.568, 16.22], [9.687, 4.043, 10.419], [0.408, 5.402, 12.245], [1.071, 2.547, 18.596], [0.542, 8.172, 12.347], [0.832, 1.634, 21.087], [7.324, 7.668, 10.738], [10.902, 2.104, 10.5], [1.288, 2.396, 15.75], [9.597, 3.502, 15.216], [2.88, 9.504, 17.408], [1.774, 1.566, 13.716]]}, "run_times": ["melt and quench of 2 cells with the learned potential PET-MAD, 64 runs (174 atoms): 2,395 to 6,739 s each on 4 vCPUs (AMD EPYC, Intel Xeon).", "r²SCAN relaxation, 128 runs (174 atoms): 139 to 1,175 s each on 16 vCPUs (AMD EPYC, Intel Xeon).", "HSE06 single point, 4 runs (174 atoms): 492 to 1,382 s each on 16 vCPUs (AMD EPYC, Intel Xeon)."]}